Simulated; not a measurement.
{"formula": "Sr2MoO4", "space_group": "Immm", "property": "core-level binding energy in X-ray photoemission", "of": {"line": "O 1s"}, "method": {"name": "r²SCAN+U (U = 2.7 eV on Mo) without the valence electrons' spin–orbit coupling, with a core electron lifted to the Fermi level on one atom in a supercell of 42 atoms, and the valence electrons relaxed (ΔSCF)", "program": "dft", "known_error": "We have set no line with a U against a measurement. Without one, r²SCAN's own energies in crystals with a gap were usually too high, by up to 1.3 eV for a 1s line and 3.8 for others."}, "notes": ["The spins were started in the crystal's antiferromagnetic order.", "The sites of O are numbered as the structure lists them, and a value without a site is the mean over its atoms.", "The energies are the calculation's own, with no measured line to set their scale. In the supercell, the DFT code's search for a lower state of the electrons was off. Satellites, vibrations and surfaces are left out.", "The remaining notes are on the crystal's structure and ground state.", "r²SCAN+U can choose the wrong magnetic order, or give one to a crystal that really has none.", "With a U, an order of the d orbitals can distort a crystal far more than it really does."], "caution": "Some of these results are doubtful; see the notes after them.", "structure": {"cell": {"a": 3.89, "b": 4.021, "c": 12.801}, "sites": [["Sr", "4i", 0, 0, 0.352], ["Mo", "2a", 0, 0, 0], ["O", "2b", 0, 0.5, 0.5], ["O", "2d", 0.5, 0, 0.5], ["O", "4i", 0, 0, 0.1632]], "relaxed_in": "r²SCAN+U (U = 2.7 eV on Mo)", "starting_structure": "a calculated one from the Materials Project"}, "values": {"binding_energy_from_the_fermi_level_eV": 529.24, "binding_energy_from_the_fermi_level_by_site_eV": {"O1": 529.84, "O2": 529.51, "O3": 528.82}, "counted_from": "the Fermi level"}, "ground_state": {"method": "r²SCAN+U", "program": "dft", "energy_above_hull_meV_per_atom": 6, "magnetic_order": "antiferromagnetic", "kind_of_order_is_decided_in_this_method": false}, "notes_on_the_results": {"notes": ["The crystal has few states at the Fermi level, so the lifted electron may raise that level in the supercell, and the energy with it. In r²SCAN such crystals' lines lay up to 0.8 eV above those with the electron taken out.", "A magnetic oxide or halide that has no gap here may be a false metal, whose orbitals can rearrange throughout the supercell once the hole lowers the symmetry, and so make the hole too cheap. A cell of 14 atoms gives the same cost within 0.3 eV, which shows no sign of such a rearrangement. It doesn't tell whether the real crystal has a gap.", "The remaining notes are on the crystal's structure and ground state.", "The crystal's relaxation began in space group I4/mmm with 7 atoms in the primitive cell, and didn't keep that symmetry.", "The magnetic order is undecided, since the states that were compared may fill their orbitals differently.", "Against the structure on which the magnetic orders were first compared, the lowest one's relaxation strains the crystal by up to 1.7%.", "The crystal comes out as a metal with its U, which suits insulators: a U favours moments, and an order of charges or orbitals that would open a gap can be missed."]}, "run_times": {"this_property": ["r²SCAN+U single point, 2 runs (14 atoms, spin-polarised): 8 s (135 k-points) and 9 s (120 k-points) on 16 vCPUs (AMD EPYC).", "r²SCAN+U ΔSCF core-level binding energy from a ground state and a core-hole run, 6 runs (spin-polarised): from 28 s (14 atoms, 120 k-points) to 3.5 min (42 atoms, 45 k-points) on 16 vCPUs (AMD EPYC), summing to 11 min.", "r²SCAN single point (14 atoms, 135 k-points, spin-polarised): 16 s on 16 vCPUs (AMD EPYC).", "r²SCAN ΔSCF core-level binding energy from a ground state and a core-hole run, 3 runs (42 atoms, 45 k-points, spin-polarised): 2.0 to 4.0 min each on 16 vCPUs (AMD EPYC), summing to 9.9 min.", "Together these used 5.6 vCPU-hours."]}}